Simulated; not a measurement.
{"formula": "LaMg9Ni3", "space_group": "C2/m", "property": "plasma frequency and Fermi velocity", "method": {"name": "r²SCAN", "program": "The DFT code and BoltzTraP2 26.3.1", "known_error": "In our tests on 28 metals, its plasma frequencies missed the measured ones by 13% in the median and were mostly too high, most of all in the magnets Fe and FeSn, at 1.7 and 2.6 times the measured."}, "notes": ["BoltzTraP2 interpolated the bands from 5141 irreducible k-points. The sums over the Fermi surface are at 300 K, without spin–orbit coupling. The plasma frequency is Drude's, unscreened. All electrons are taken to have one mean free path λ, which isn't calculated. Correlations that make electrons heavier are left out."], "values": {"plasma_frequency_eV": 3.38, "rms_fermi_velocity_1e5_m_per_s": 4.1, "resistivity_times_mean_free_path_1e-16_ohm_m2": 18.8, "lowest_plasma_frequency_eV": 3.05, "highest_plasma_frequency_eV": 3.89, "resistivity_times_mean_free_path_along_best_axis_1e-16_ohm_m2": 15.3, "resistivity_times_mean_free_path_along_worst_axis_1e-16_ohm_m2": 21.5}, "structure": {"cell": {"a": 5.416, "b": 14.004, "c": 7.101, "beta": 110.56}, "sites": [["La", "2a", 0, 0, 0], ["Mg", "2c", 0, 0, 0.5], ["Mg", "8j", 0.0881, 0.3855, 0.2145], ["Mg", "8j", 0.1544, 0.1806, 0.3234], ["Ni", "2d", 0, 0.5, 0.5], ["Ni", "4e", 0.25, 0.25, 0]], "relaxed_in": "r²SCAN", "starting_structure": "a calculated one from the Alexandria database"}, "ground_state": {"method": "r²SCAN", "program": "dft", "energy_above_hull_meV_per_atom": 63, "magnetic_order": "none"}, "notes_on_the_results": {"notes": ["The plasma frequency is 3.89 eV at 3° from the normal to the ab plane, 3.15 at 3° from a and 3.05 along b, with a root mean square of 3.38. On their own k-mesh, these sums have 0.50 states per eV and atom at the Fermi level.", "The resistivity times λ is 15.3 × 10⁻¹⁶ Ω m² normal to the ab plane, 21.0 along a and 21.5 along b, with a harmonic mean of 18.8."]}, "run_times": {"this_property": ["r²SCAN single point with band energies, 13 runs (13 atoms, 192 k-points): from 11 s (bands at 114 k-points) to 48 s (bands at 1,285 k-points) on 16 vCPUs, summing to 5.8 min.", "BoltzTraP2, band interpolation and Boltzmann transport, 4 runs (13 atoms, 7 bands): from 4 s (114 irreducible k-points) to 22 s (1,845 irreducible k-points) on 4 vCPUs (Intel Xeon), summing to 37 s.", "BoltzTraP2, band interpolation and Boltzmann transport (13 atoms, 8 bands, 5,141 irreducible k-points): 68 s on 32 vCPUs (Intel Xeon).", "Together these used 2.2 vCPU-hours."]}}